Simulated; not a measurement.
{"formula": "Ba3CaTi2O8", "space_group": "P-3m1", "property": "Seebeck coefficient against doping and temperature", "of": {"carriers": "electrons"}, "method": {"name": "Boltzmann equation at a constant relaxation time, on r²SCAN's bands with spin–orbit coupling", "program": "The DFT code and BoltzTraP2 26.3.1", "known_error": "In our only tests with gaps over 1 eV in r²SCAN, on three oxides and TiCoSb, whose gaps reach 2.2 eV, it fell short of all 14 measured coefficients, typically by a third."}, "notes": ["BoltzTraP2 interpolated the bands from 87 k-points that symmetry leaves distinct, and misses further points near the edges by about 2 meV.", "Each mass is that of one parabolic band with as many electrons and the same conductivity or Seebeck coefficient.", "The values without an axis are for grains of all orientations side by side.", "While one sign of carrier conducts, the coefficient depends on how the relaxation time changes with energy, and not on its length. The second set of values has scattering in proportion to the density of states, which in doped crystals missed measurements by more, nearly always falling short, and sometimes had the wrong sign.", "Doping only moves the Fermi level in the static crystal's bands, which is crude at 10²¹ per cm³. Phonon drag and polarons are left out, and whether the crystal can be so doped or so heated isn't calculated.", "The remaining notes are on the crystal's structure and ground state.", "In a wide-gap oxide of Ti, V, Nb, Ta, Mo or W, the gap in r²SCAN is typically 0 to 15% below the measured edge of absorption, by our tests."], "caution": "Some of these results are doubtful; see the notes after them.", "structure": {"cell": {"a": 5.973, "c": 7.56}, "sites": [["Ba", "1a", 0, 0, 0], ["Ba", "2d", "1/3", "2/3", 0.3462], ["Ca", "1b", 0, 0, 0.5], ["Ti", "2d", "1/3", "2/3", 0.79], ["O", "2d", "1/3", "2/3", 0.0252], ["O", "6i", 0.1717, 0.8283, 0.6937]], "relaxed_in": "r²SCAN", "starting_structure": "a calculated one from the Alexandria database"}, "values": {"net_doping_per_cm3": [1e+18, 1e+19, 1e+20, 1e+21], "seebeck_coefficient_microvolt_per_K": {"300 K": [-644, -448, -263, -109], "600 K": [-752, -554, -357, -172], "900 K": [-796, -598, -400, -206]}, "seebeck_coefficient_with_scattering_by_density_of_states_microvolt_per_K": {"300 K": [-482, -289, -135, -49], "600 K": [-643, -446, -256, -104], "900 K": [-718, -520, -325, -146]}, "seebeck_coefficient_by_axis_microvolt_per_K": {"a": {"300 K": [-638, -442, -260, -104], "600 K": [-746, -548, -352, -166], "900 K": [-793, -594, -396, -203]}, "c": {"300 K": [-651, -454, -266, -114], "600 K": [-758, -560, -364, -179], "900 K": [-800, -602, -404, -209]}}, "conductivity_over_relaxation_time_1e18_per_ohm_m_s": {"300 K": [0.017, 0.17, 1.6, 15], "600 K": [0.014, 0.14, 1.4, 12], "900 K": [0.011, 0.11, 1.1, 10]}, "conductivity_over_relaxation_time_by_axis_1e18_per_ohm_m_s": {"a": {"300 K": [0.014, 0.14, 1.3, 12], "600 K": [0.011, 0.11, 1.1, 9.6], "900 K": [0.0086, 0.086, 0.85, 7.8]}, "c": {"300 K": [0.023, 0.23, 2.3, 21], "600 K": [0.02, 0.2, 1.9, 18], "900 K": [0.016, 0.16, 1.6, 15]}}, "fermi_level_above_the_conduction_band_bottom_eV": {"300 K": [-0.11, -0.05, 0.02, 0.11], "600 K": [-0.3, -0.18, -0.06, 0.08], "900 K": [-0.52, -0.35, -0.17, 0.03]}, "conductivity_mass_in_electron_masses": {"300 K": [1.6, 1.7, 1.7, 1.9], "600 K": [2.0, 2.0, 2.1, 2.3], "900 K": [2.5, 2.5, 2.6, 2.8]}, "seebeck_mass_in_electron_masses": {"300 K": [3.2, 3.3, 3.5, 4.0], "600 K": [3.7, 3.7, 3.7, 3.8], "900 K": [3.5, 3.5, 3.5, 3.4]}, "highest_power_factor_over_relaxation_time_1e10_W_per_m_K2_s": {"300 K": 18, "600 K": 37, "900 K": 43}, "doping_at_that_power_factor_per_cm3": {"300 K": 7e+20, "600 K": 1e+21, "900 K": 1e+21}, "seebeck_coefficient_at_that_power_factor_microvolt_per_K": {"300 K": -126, "600 K": -172, "900 K": -206}, "gap_of_these_bands_eV": 5.06}, "ground_state": {"method": "r²SCAN", "program": "dft", "energy_above_hull_meV_per_atom": 9, "magnetic_order": "none"}, "notes_on_the_results": {"notes": ["The bands have a gap of 5.06 eV, against a gap of 5.06 eV without spin–orbit coupling.", "Within 0.3 eV of their bottom, the conduction bands have minima at Γ (one valley) and at Γ (one valley, shared by 2 bands, 0.03 eV higher).", "The highest power factor is sought among the dopings of 10¹⁷ to 10²¹ per cm³ that give the coefficient the carriers' own sign, and leave the Fermi level within 0.5 eV of the gap. At 600 and 900 K it is still rising at one of those limits."]}, "run_times": {"this_property": ["r²SCAN+SOC single point with band energies, 2 runs (14 atoms, 36 k-points): 10 s (bands at 31 k-points) and 46 s (bands at 88 k-points) on 16 vCPUs.", "BoltzTraP2, band interpolation and Boltzmann transport (14 atoms, 21 bands, 87 irreducible k-points): 7 s on 4 vCPUs (AMD EPYC).", "BoltzTraP2, band interpolation and search for valleys (14 atoms, 21 bands, 87 irreducible k-points): 3 s on 4 vCPUs (AMD EPYC).", "Together these used 16 vCPU-minutes."]}}